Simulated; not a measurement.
{"material": "amorphous Al₀.₇Si₀.₃O₁.₂N₀.₃ on monolayer WSe₂", "family": "amorphous insulators on monolayer channels", "design": {"channel": "WSe2", "host": "Al", "guest": "Si", "share": 0.3, "nitrogen": 0.2}, "what": "one cell of amorphous Al₀.₇Si₀.₃O₁.₂N₀.₃", "formula": "Al35N15O60Si15", "method": "Quenched from the melt with the learned potential PET-MAD, which also gave the vibrations, and relaxed with its cell in r²SCAN (our DFT code). The gap with vibrations is from one snapshot, so its difference from the gap at rest is noisy. A gap is at Γ. It passes over one filled level for every 20 anions, and up to as many empty ones that are spread over fewer than ten atoms. Our DFT code is version 0.2.0, and VASP is version 6.6.1, in our patched build r10. PET-MAD gives forces in two ways, as the gradient of its energy and by a quicker direct prediction, which needn't agree with it. This cell was quenched with the gradient, and the glasses in the method's own check against measurements with the direct forces. The optical permittivity is from r²SCAN in VASP.", "check_against_measurements": {"summary": "This method failed its check, against 20 barriers for holes by photoemission on MoS₂ and WS₂ of one or more layers. A change of insulator was 1.31 eV off (root mean square), where 0.5 was allowed and predicting no change gives 1.28. The values were 1.0 eV off, and the worst, one each of TiO₂ and ZnO, 2.5 eV. Three changes of channel on silica were 0.95 eV off, against 0.57. Six conduction edges by internal photoemission were from 0.4 eV too low to 1.4 eV too high. These figures are from before hydrogen was tethered to the anions in the melt. The channel's gap, which the barrier for electrons subtracts, is unchecked, as are the density, the permittivity and the bonds.", "properties": {}}, "caveats": ["By our own rule, a cell is partly crystallised if its cations' strongest Bragg peak is over half a perfect crystal's. Glassy ones have 0.15 to 0.4 of it, and some lie between.", "The hybrid's gaps of these glasses can miss those of real films by about 2 eV either way. Silica's is 9.9 eV against a measured 8.9 (Afanas'ev and Stesmans, 2000)."], "quench_ps": 14.1, "partly_crystallised": false, "density_g_cm3": 2.59, "optical_permittivity_zz": 2.663, "gap_ev": {"r2scan": 3.788, "hse06": 4.721, "dielectric_dependent_pbe0": 6.625, "dielectric_dependent_pbe0_with_vibrations": 6.364}, "cations": {"Al": {"anions_around": 4.143, "median_bond_angstrom": 1.813}, "Si": {"anions_around": 4.0, "median_bond_angstrom": 1.679}}, "largest_force_left_ev_angstrom": 0.039, "structure_from_learned_potential": {"lattice_angstrom": [[11.744, 0.0, 0.0], [0.0, 11.744, 0.0], [0.0, 0.0, 11.744]], "sites_fractional": [["O", 0.6646, 0.0541, 0.243], ["O", 0.6963, 0.6161, 0.0593], ["Si", 0.7476, 0.0997, 0.9543], ["O", 0.1194, 0.5086, 0.344], ["Al", 0.8654, 0.398, 0.2374], ["O", 0.723, 0.3698, 0.1893], ["O", 0.2035, 0.8575, 0.7168], ["Al", 0.8409, 0.7339, 0.7418], ["Al", 0.6092, 0.973, 0.1303], ["O", 0.7665, 0.2436, 0.3945], ["O", 0.8945, 0.2432, 0.2359], ["O", 0.7604, 0.4936, 0.8486], ["Si", 0.6211, 0.118, 0.5582], ["Al", 0.9269, 0.7694, 0.3482], ["O", 0.6412, 0.0185, 0.9948], ["Al", 0.9275, 0.2019, 0.095], ["O", 0.2333, 0.8731, 0.1615], ["Si", 0.7195, 0.7192, 0.1576], ["O", 0.4175, 0.9215, 0.7421], ["Al", 0.7752, 0.3272, 0.5263], ["O", 0.9141, 0.2635, 0.552], ["O", 0.3078, 0.0034, 0.5414], ["O", 0.2582, 0.0797, 0.7802], ["Al", 0.4397, 0.8173, 0.8802], ["N", 0.9086, 0.5963, 0.7122], ["O", 0.8604, 0.0003, 0.6236], ["Al", 0.5639, 0.3115, 0.5973], ["O", 0.0818, 0.4734, 0.9142], ["N", 0.8306, 0.9841, 0.9041], ["O", 0.4703, 0.9454, 0.1471], ["O", 0.6935, 0.2264, 0.6087], ["Al", 0.7873, 0.6136, 0.938], ["Al", 0.0162, 0.7533, 0.909], ["O", 0.4509, 0.0543, 0.3517], ["O", 0.7675, 0.4239, 0.652], ["O", 0.9388, 0.3171, 0.0033], ["Al", 0.7118, 0.8769, 0.9331], ["Al", 0.3352, 0.9485, 0.0964], ["O", 0.5384, 0.5318, 0.8628], ["N", 0.0516, 0.4423, 0.5599], ["Al", 0.0724, 0.8261, 0.6442], ["O", 0.2853, 0.0968, 0.0331], ["Si", 0.5304, 0.9945, 0.7739], ["Si", 0.0144, 0.3205, 0.6376], ["N", 0.1394, 0.2467, 0.9233], ["O", 0.0592, 0.8952, 0.5185], ["Al", 0.3442, 0.0619, 0.8993], ["N", 0.4643, 0.7026, 0.987], ["Si", 0.0304, 0.3482, 0.9059], ["O", 0.326, 0.5185, 0.9316], ["Al", 0.5801, 0.3543, 0.1326], ["O", 0.6882, 0.6379, 0.4494], ["Al", 0.058, 0.977, 0.3956], ["Al", 0.9247, 0.2156, 0.395], ["O", 0.3291, 0.3085, 0.0526], ["O", 0.7076, 0.1792, 0.8524], ["O", 0.8281, 0.8551, 0.431], ["O", 0.5553, 0.2577, 0.2513], ["O", 0.3538, 0.9195, 0.9464], ["N", 0.9583, 0.3585, 0.7709], ["O", 0.9352, 0.6741, 0.475], ["Al", 0.5663, 0.7023, 0.3663], ["Al", 0.7921, 0.7265, 0.5131], ["O", 0.7527, 0.7426, 0.8685], ["O", 0.3128, 0.224, 0.3526], ["O", 0.6945, 0.8398, 0.0901], ["Al", 0.9081, 0.9754, 0.76], ["Si", 0.9369, 0.633, 0.1327], ["O", 0.9026, 0.4202, 0.3849], ["N", 0.9666, 0.4983, 0.1732], ["O", 0.3699, 0.6937, 0.7918], ["Si", 0.1759, 0.2035, 0.3091], ["Si", 0.1048, 0.5359, 0.2089], ["O", 0.4892, 0.5935, 0.4321], ["Al", 0.2223, 0.7133, 0.7552], ["Al", 0.2903, 0.9712, 0.6772], ["Al", 0.1292, 0.1564, 0.7955], ["N", 0.9238, 0.6573, 0.9933], ["O", 0.9229, 0.0581, 0.4143], ["O", 0.039, 0.8624, 0.015], ["O", 0.6015, 0.0399, 0.6725], ["Si", 0.8615, 0.4658, 0.7468], ["O", 0.1605, 0.2335, 0.171], ["N", 0.2145, 0.526, 0.1205], ["Al", 0.541, 0.6176, 0.0879], ["Al", 0.4641, 0.2076, 0.3617], ["O", 0.0262, 0.0492, 0.8254], ["Al", 0.3099, 0.0578, 0.4094], ["Si", 0.5927, 0.5479, 0.5115], ["O", 0.1264, 0.6785, 0.6408], ["N", 0.9678, 0.8258, 0.7688], ["O", 0.0209, 0.8699, 0.289], ["Si", 0.4281, 0.6036, 0.8882], ["O", 0.5973, 0.6803, 0.2191], ["N", 0.8434, 0.7057, 0.2242], ["N", 0.6881, 0.03, 0.4703], ["O", 0.4858, 0.4817, 0.1243], ["N", 0.5047, 0.1978, 0.5138], ["O", 0.1075, 0.2248, 0.6671], ["O", 0.5804, 0.8861, 0.8489], ["O", 0.006, 0.0813, 0.078], ["Al", 0.342, 0.4505, 0.0762], ["Al", 0.6288, 0.4784, 0.7578], ["Al", 0.0954, 0.8387, 0.1591], ["O", 0.7511, 0.7793, 0.6384], ["Al", 0.586, 0.9865, 0.3611], ["N", 0.0748, 0.2772, 0.3803], ["O", 0.5688, 0.8436, 0.3691], ["O", 0.566, 0.3013, 0.9981], ["O", 0.4823, 0.1083, 0.8486], ["N", 0.1709, 0.0625, 0.3412], ["O", 0.1552, 0.6882, 0.8893], ["O", 0.0651, 0.6831, 0.1828], ["Al", 0.0112, 0.5896, 0.5935], ["Al", 0.7148, 0.212, 0.2524], ["O", 0.7831, 0.1605, 0.0722], ["O", 0.5818, 0.5646, 0.6454], ["Al", 0.575, 0.244, 0.8659], ["Si", 0.22, 0.2251, 0.0453], ["Al", 0.9841, 0.9956, 0.9656], ["Al", 0.1807, 0.5598, 0.9698], ["Si", 0.8229, 0.9869, 0.4923], ["Si", 0.0437, 0.4131, 0.4174], ["O", 0.5551, 0.341, 0.7459], ["O", 0.6223, 0.4116, 0.495]]}, "structure_after_r2scan": {"lattice_angstrom": [[11.859, 0.048, -0.185], [0.048, 11.825, 0.28], [-0.185, 0.28, 11.601]], "sites_fractional": [["O", 0.6672, 0.0628, 0.2375], ["O", 0.6984, 0.6143, 0.0572], ["Si", 0.753, 0.0954, 0.9466], ["O", 0.1226, 0.5087, 0.3482], ["Al", 0.8705, 0.3919, 0.2274], ["O", 0.7245, 0.3612, 0.1839], ["O", 0.1974, 0.8586, 0.7174], ["Al", 0.8384, 0.7367, 0.737], ["Al", 0.6158, 0.9727, 0.1292], ["O", 0.7719, 0.2458, 0.3999], ["O", 0.8971, 0.2379, 0.2358], ["O", 0.7543, 0.4937, 0.8401], ["Si", 0.6216, 0.1161, 0.5609], ["Al", 0.9263, 0.774, 0.3446], ["O", 0.6473, 0.0184, 0.9906], ["Al", 0.9347, 0.195, 0.0971], ["O", 0.2395, 0.8699, 0.1697], ["Si", 0.721, 0.7142, 0.1568], ["O", 0.4129, 0.9238, 0.7473], ["Al", 0.7873, 0.3126, 0.5348], ["O", 0.9245, 0.2556, 0.5571], ["O", 0.3065, 0.006, 0.5449], ["O", 0.2539, 0.0768, 0.7846], ["Al", 0.4364, 0.8184, 0.8863], ["N", 0.9016, 0.5982, 0.707], ["O", 0.864, 0.0031, 0.6177], ["Al", 0.5627, 0.3129, 0.5946], ["O", 0.0832, 0.4723, 0.911], ["N", 0.832, 0.9795, 0.8996], ["O", 0.4768, 0.9538, 0.147], ["O", 0.6927, 0.2251, 0.6109], ["Al", 0.7863, 0.6119, 0.9332], ["Al", 0.0158, 0.7549, 0.9099], ["O", 0.4503, 0.0535, 0.355], ["O", 0.777, 0.4237, 0.6306], ["O", 0.9473, 0.3183, 0.0106], ["Al", 0.7132, 0.874, 0.931], ["Al", 0.3392, 0.9477, 0.104], ["O", 0.5282, 0.5283, 0.8743], ["N", 0.0475, 0.4447, 0.5602], ["Al", 0.0673, 0.826, 0.643], ["O", 0.2885, 0.0966, 0.037], ["Si", 0.5268, 0.9939, 0.7769], ["Si", 0.0157, 0.3243, 0.6427], ["N", 0.1397, 0.2459, 0.9243], ["O", 0.0547, 0.8924, 0.5122], ["Al", 0.3459, 0.062, 0.9034], ["N", 0.4615, 0.6987, 0.9915], ["Si", 0.0313, 0.3486, 0.9075], ["O", 0.3204, 0.5189, 0.9353], ["Al", 0.5791, 0.3482, 0.1303], ["O", 0.6841, 0.6393, 0.4514], ["Al", 0.0548, 0.9776, 0.3878], ["Al", 0.9306, 0.218, 0.3957], ["O", 0.3287, 0.3067, 0.0602], ["O", 0.7057, 0.1799, 0.8455], ["O", 0.8281, 0.8595, 0.4224], ["O", 0.5559, 0.2585, 0.2578], ["O", 0.3542, 0.9191, 0.9538], ["N", 0.9541, 0.3597, 0.772], ["O", 0.9324, 0.6761, 0.4721], ["Al", 0.5696, 0.7126, 0.3604], ["Al", 0.7911, 0.7267, 0.5078], ["O", 0.7499, 0.7433, 0.8617], ["O", 0.3119, 0.2206, 0.3519], ["O", 0.6935, 0.8366, 0.0883], ["Al", 0.9092, 0.9746, 0.7576], ["Si", 0.9385, 0.6346, 0.1324], ["O", 0.9084, 0.4112, 0.3771], ["N", 0.9701, 0.4987, 0.1714], ["O", 0.3641, 0.6963, 0.7935], ["Si", 0.1744, 0.2043, 0.3106], ["Si", 0.107, 0.5351, 0.2102], ["O", 0.4807, 0.6269, 0.4407], ["Al", 0.2178, 0.7145, 0.7586], ["Al", 0.2836, 0.973, 0.6818], ["Al", 0.1284, 0.1551, 0.8011], ["N", 0.9216, 0.6585, 0.99], ["O", 0.9212, 0.0597, 0.4073], ["O", 0.042, 0.8601, 0.015], ["O", 0.604, 0.0338, 0.6773], ["Si", 0.8547, 0.4669, 0.7379], ["O", 0.1572, 0.2343, 0.1697], ["N", 0.2154, 0.5211, 0.1254], ["Al", 0.5454, 0.6096, 0.0892], ["Al", 0.4617, 0.2068, 0.3645], ["O", 0.0241, 0.0497, 0.826], ["Al", 0.3091, 0.0571, 0.4084], ["Si", 0.5802, 0.5612, 0.5181], ["O", 0.1208, 0.6788, 0.6451], ["N", 0.9658, 0.8253, 0.7662], ["O", 0.0221, 0.8701, 0.2829], ["Si", 0.4208, 0.6046, 0.8944], ["O", 0.6028, 0.6701, 0.2193], ["N", 0.8474, 0.7039, 0.2225], ["N", 0.6864, 0.0331, 0.4699], ["O", 0.4876, 0.4747, 0.1247], ["N", 0.5059, 0.1963, 0.5168], ["O", 0.1139, 0.2344, 0.6743], ["O", 0.5761, 0.8836, 0.8564], ["O", 0.0131, 0.0746, 0.081], ["Al", 0.341, 0.4471, 0.0821], ["Al", 0.6125, 0.482, 0.7692], ["Al", 0.1022, 0.8362, 0.1605], ["O", 0.7529, 0.7882, 0.6274], ["Al", 0.5876, 0.9923, 0.3549], ["N", 0.0799, 0.278, 0.3836], ["O", 0.5939, 0.8506, 0.34], ["O", 0.5645, 0.2924, 0.998], ["O", 0.4804, 0.1078, 0.8463], ["N", 0.1691, 0.063, 0.3401], ["O", 0.1526, 0.6892, 0.8936], ["O", 0.0684, 0.6816, 0.1809], ["Al", 0.008, 0.5906, 0.5934], ["Al", 0.7126, 0.2134, 0.2626], ["O", 0.7985, 0.1523, 0.0594], ["O", 0.5852, 0.5766, 0.6539], ["Al", 0.5747, 0.2396, 0.8657], ["Si", 0.2218, 0.2237, 0.0482], ["Al", 0.9835, 0.9944, 0.9684], ["Al", 0.1771, 0.5573, 0.9726], ["Si", 0.8225, 0.9873, 0.4858], ["Si", 0.046, 0.4123, 0.4176], ["O", 0.5558, 0.3434, 0.7446], ["O", 0.5848, 0.427, 0.4976]]}, "run_times": ["r²SCAN and HSE06 on the channel in our DFT code, 2 runs (3 to 12 atoms): 24 to 45 s each on 16 vCPUs (AMD EPYC, Intel Xeon).", "melt and quench of the film with PET-MAD, 16 runs (162 atoms): 1,344 to 4,142 s each on 4 vCPUs (AMD EPYC, Intel Xeon).", "relaxation of the sheet on the film with PET-MAD and D3, 16 runs (198 atoms): 381 to 976 s each on 4 vCPUs (AMD EPYC).", "r²SCAN+rVV10 relaxation of the stack in our DFT code, 16 runs (198 atoms): 73 to 324 s each on 16 vCPUs (AMD EPYC, Intel Xeon).", "melt, quench and vibrations of the glass with PET-MAD, on its energy's gradient, 6 runs (125 atoms): 3,963 to 4,292 s each on 4 vCPUs (AMD EPYC).", "r²SCAN relaxation of the glass in our DFT code, 6 runs (125 atoms): 87 to 322 s each on 16 vCPUs (AMD EPYC).", "levels of the glass in our DFT code, once with HSE06 and twice with dielectric-dependent PBE0, 6 runs (125 atoms): 143 to 251 s each on 16 vCPUs (AMD EPYC, Intel Xeon)."]}